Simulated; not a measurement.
{"formula": "ErAl3(BO3)4", "space_group": "R32", "property": "refractive index and optical absorption", "method": {"name": "r²SCAN by independent particles, moved to HSE06's gap, without excitons, local fields, phonons or spin–orbit coupling", "program": "our DFT code"}, "notes": ["The 4f electrons of Er are held in the core, so every transition from or to them is missing, and the real crystal can absorb light below these onsets.", "The onsets share the error of HSE06's gap. In our tests on 19 crystals other than halides to which it gave over 6 eV, HSE06 missed the measured gap, mostly an edge of absorption, by 0.65 eV on average, and was usually too narrow.", "Coordinates of k are in the reciprocal axes of the conventional cell.", "The remaining notes are on the crystal's structure and ground state.", "Er is calculated as trivalent, with its 4f electrons held in the core, so their moment and levels are left out. Its PAW file is pslibrary's, regenerated with an added f projector that was set by agreement with VASP.", "The gap in r²SCAN is usually too narrow, but the 4f levels that are left out, above all Pr's and Tb's, can really lie inside a wide gap, and make the real one narrower still."], "structure": {"cell": {"a": 9.269, "c": 7.2}, "sites": [["Er", "3a", 0, 0, 0], ["Al", "9d", 0.5556, 0, 0], ["B", "3b", 0, 0, 0.5], ["B", "9e", 0.4435, 0, 0.5], ["O", "9e", 0.5918, 0, 0.5], ["O", "9e", 0.8512, 0, 0.5], ["O", "18f", 0.0328, 0.2159, 0.1867]], "relaxed_in": "r²SCAN", "starting_structure": "a measured one from the Crystallography Open Database"}, "values": {"refractive_index_at_long_wavelengths": 1.71, "electronic_permittivity": 2.94, "refractive_index_at_589_nm": 1.73, "refractive_index_at_589_nm_by_polarisation": {"across c": 1.75, "along c": 1.69}, "birefringence_at_long_wavelengths": 0.06, "birefringence_at_589_nm": 0.061, "abbe_number": 80, "onset_of_direct_absorption_at_1_per_μm_eV": 7.65, "onset_above_band_gap_eV": 0.07, "onset_of_direct_absorption_at_10_per_μm_eV": 8.31, "direct_absorption_at_589_nm_per_μm": 0, "efficiency_of_an_ideal_solar_cell_0.5_μm_thick_by_direct_absorption_percent": 0.0}, "ground_state": {"method": "r²SCAN", "program": "our DFT code", "energy_above_hull_meV_per_atom": 0, "magnetic_order_without_4f_moments": "none"}, "notes_on_the_results": {"notes": ["Every transition is moved up by 1.22 eV, which makes the least direct gap 7.64 eV, as in HSE06. The band gap in HSE06 is 7.58 eV, and without phonons nothing is absorbed between the two.", "The transition across r²SCAN's least direct gap, at a point near k = (0.19, 0.05, 0.57), is weak: its Kane energy 2|p|²/m is 0.04 eV, as a mean over polarisations (0.05 across c and 0.02 along c). The first transition at that point whose mean Kane energy is 1 eV or more lies 2.40 eV higher.", "Some polarisation reaches 1 per μm at 7.64 eV, and at 7.86 eV all of them do, a spread of 0.22 eV. By axis, it is first reached at 7.64 eV across c and 7.86 eV along c.", "Up to 15 eV, the mean ε₂, smoothed, has peaks of 4.2 at 10.8 eV and 3.6 at 11.8 eV."], "on_the_method": {"known_error": "We have no test with 4f electrons held in the core, and in our tests on 54 other crystals with direct gaps over 1.2 eV, it missed the refractive index measured below the gap by 3% on average."}}, "run_times": {"this_property": ["Our DFT code, HSE06 single point with band energies (20 atoms, 28 k-points, bands at 5 k-points): 52 s on 16 vCPUs (AMD EPYC).", "Our DFT code, r²SCAN single point with independent-particle optics, 2 runs (20 atoms, 100 k-points): 16 s (1 k-point for the optics, 39 empty bands) and 1.8 min (54 empty bands) on 4 vCPUs (AMD EPYC).", "Together these used 22 vCPU-minutes."]}}